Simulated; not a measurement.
{"formula": "CdMo6Se8", "space_group": "R-3", "property": "plasma frequency and Fermi velocity", "method": {"name": "r²SCAN", "program": "The DFT code and BoltzTraP2 26.3.1", "known_error": "In our tests on 28 metals, its plasma frequencies missed the measured ones by 13% in the median and were mostly too high, most of all in the magnets Fe and FeSn, at 1.7 and 2.6 times the measured."}, "notes": ["BoltzTraP2 interpolated the bands from 120 irreducible k-points. The sums over the Fermi surface are at 300 K, without spin–orbit coupling. The plasma frequency is Drude's, unscreened. All electrons are taken to have one mean free path λ, which isn't calculated. Correlations that make electrons heavier are left out."], "structure": {"cell": {"a": 9.798, "c": 11.373}, "sites": [["Cd", "3a", 0, 0, 0], ["Mo", "18f", 0.0163, 0.1658, 0.4028], ["Se", "6c", 0, 0, 0.2272], ["Se", "18f", 0.0091, 0.3804, 0.2548]], "relaxed_in": "r²SCAN", "starting_structure": "a calculated one from the Materials Project"}, "values": {"plasma_frequency_eV": 1.29, "rms_fermi_velocity_1e5_m_per_s": 1.48, "resistivity_times_mean_free_path_1e-16_ohm_m2": 47.7, "lowest_plasma_frequency_eV": 1.28, "highest_plasma_frequency_eV": 1.3, "resistivity_times_mean_free_path_along_best_axis_1e-16_ohm_m2": 43.7, "resistivity_times_mean_free_path_along_worst_axis_1e-16_ohm_m2": 49.9}, "ground_state": {"method": "r²SCAN", "program": "dft", "energy_above_hull_meV_per_atom": 31, "magnetic_order": "none"}, "notes_on_the_results": {"notes": ["The plasma frequency is 1.30 eV in the ab plane and 1.28 along c, with a root mean square of 1.29. On their own k-mesh, these sums have 0.62 states per eV and atom at the Fermi level.", "The resistivity times λ is 49.9 × 10⁻¹⁶ Ω m² in the ab plane and 43.7 along c, with a harmonic mean of 47.7."]}, "run_times": {"this_property": ["r²SCAN single point with band energies, 3 runs (15 atoms, 160 k-points): from 13 s (bands at 46 k-points) to 48 s (bands at 320 k-points) on 16 vCPUs (AMD EPYC), summing to 82 s.", "BoltzTraP2, band interpolation and Boltzmann transport, 2 runs (15 atoms, 5 bands): 2 s (46 irreducible k-points) and 2 s (120 irreducible k-points) on 4 vCPUs (Intel Xeon).", "Together these used 22 vCPU-minutes."]}}